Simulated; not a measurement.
{"formula": "PtAuSb4", "space_group": "P2_1/c", "property": "orbital make-up of the electronic states", "method": {"name": "r²SCAN, with Löwdin's projections of the states", "program": "our DFT code", "known_error": "In our tests on 61 crystals, our DFT code and VASP agreed within 0.05 eV on a centre and 1 point on a share nine times in ten, but another choice of orbitals often changes a share by 10 to 60% of itself, and typically moves a centre by 0.1 eV, or by 0.3 for an early metal's d and 0.7 for a metal's p."}, "notes": ["Our DFT code projects the states on free atoms' orbitals, made orthogonal by Löwdin's method, and our own script averages over energy, so counts and shares are approximate.", "A shell's centre is the mean energy of the middle 80% of its filled states, over all its element's atoms, and its marks are the means around their 10% and 90% points. Its count includes its share of the bonds, so a formally empty shell has one too.", "Energies are from the Fermi level, and states are counted down to −12 eV, or −17 for Sb 5s and Sb 5p. A shell may have gaps between its marks, so its centre is a mean and needn't be a level. Weight in a distant band can pull a mark far out, and the centre too.", "Densities of states are of both spins, and are converged to about 5%, except beside narrow peaks and in dips. Those at the Fermi level are averaged over about 0.1 eV, so beside a steep edge they take in its tail.", "The rest of the states lies in shells that aren't named, such as most elements' outer s, or in no orbital, as between the atoms. Most metals' empty p shells aren't projected on, so their neighbours' counts and shares take in part of that weight.", "These states are calculated without spin–orbit coupling, which would split Au 5d, Pt 5d and Sb 5p."], "structure": {"cell": {"a": 6.622, "b": 6.623, "c": 6.619, "beta": 90.23}, "sites": [["Pt", "2a", 0, 0, 0], ["Au", "2d", 0.5, 0, 0.5], ["Sb", "4e", 0.1165, 0.1281, 0.3716], ["Sb", "4e", 0.3684, 0.621, 0.3803]], "relaxed_in": "r²SCAN", "starting_structure": "a calculated one from the Alexandria database"}, "values": {"filled_shells": {"Pt 5d": {"electrons_per_atom": 9.0, "centre_eV": -4.19, "lower_mark_eV": -6.0, "upper_mark_eV": -2.6}, "Au 5d": {"electrons_per_atom": 9.5, "centre_eV": -5.6, "lower_mark_eV": -6.7, "upper_mark_eV": -4.3}, "Sb 5s": {"electrons_per_atom": 1.8, "centre_eV": -9.59, "lower_mark_eV": -11.8, "upper_mark_eV": -3.7}, "Sb 5p": {"electrons_per_atom": 3.3, "centre_eV": -3.57, "lower_mark_eV": -7.4, "upper_mark_eV": -1.0}}, "states_at_the_fermi_level_per_eV_per_atom": 0.42, "mean_states_per_eV_per_atom_in_ranges_from_the_fermi_level": {"−1.5 to 0 eV": 0.39, "−0.3 to 0 eV": 0.36, "0 to 0.3 eV": 0.43, "0 to 1.5 eV": 0.4}, "shares_at_the_fermi_level_percent": {"Sb 5p": 62, "Sb 5s": 13, "Pt 5d": 12, "Au 5d": 8, "the rest": 6}, "states_at_the_fermi_level_per_eV_per_atom_of_its_element": {"Pt 5d": 0.29, "Au 5d": 0.2, "Sb 5s": 0.082, "Sb 5p": 0.39}}, "ground_state": {"method": "r²SCAN", "program": "our DFT code", "energy_above_hull_meV_per_atom": 13, "magnetic_order": "none"}, "notes_on_the_results": {"notes": ["Within 1.5 eV of the Fermi level the density of states, per eV and atom and averaged over about 0.1 eV, is highest (0.80) at −1.25 eV. Within 1.5 eV of the Fermi level it is lowest (0.14) at −0.55 eV."]}, "run_times": {"this_property": ["Our DFT code, r²SCAN single point with density of states (12 atoms, 6×6×6 k-mesh, 10×10×10 k-mesh for the density of states): 1.9 min on 16 vCPUs (Intel Xeon)."]}}